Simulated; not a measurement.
{"formula": "C14H13N5O5S", "space_group": "P-1", "property": "electric field gradients and quadrupole couplings", "method": {"name": "r²SCAN+rVV10", "program": "dft", "known_error": "In our tests on 74 crystals, 83 quadrupole couplings of various elements lay typically 10% from the measured ones, and within 25% four times in five, though small ones can be far off."}, "notes": ["The gradients are for atoms at rest. Vzz is the tensor's principal value of largest size. A coupling is the size of eQVzz/h, for the isotope's tabulated quadrupole moment Q (Stone, IAEA, INDC(NDS)-0833, 2021). A site's number counts its element's sites in the structure's order.", "Our tests had no ²H, and no ¹⁴N in a molecule. Where water or a CH₃, NH₃ or NH₄ group turns, a measured coupling is an average, and can be far smaller.", "The remaining notes are on the crystal's structure and ground state.", "In a crystal of molecules, the gap in r²SCAN+rVV10 was typically 35 to 45% narrower than by G₀W₀ in our tests."], "caution": "Some of these results are doubtful; see the notes after them.", "structure": {"cell": {"a": 8.706, "b": 8.635, "c": 11.342, "alpha": 76.56, "beta": 71.03, "gamma": 63.38}, "sites": [["C", "2i", 0.0148, 0.0267, 0.2386], ["C", "2i", 0.0315, 0.277, 0.4757], ["C", "2i", 0.0366, 0.6666, 0.0924], ["C", "2i", 0.043, 0.0754, 0.6597], ["C", "2i", 0.0593, 0.819, 0.4233], ["C", "2i", 0.1829, 0.0214, 0.2228], ["C", "2i", 0.2263, 0.8137, 0.407], ["C", "2i", 0.2651, 0.5808, 0.1684], ["C", "2i", 0.2802, 0.6885, 0.0583], ["C", "2i", 0.2865, 0.9176, 0.3063], ["C", "2i", 0.3196, 0.51, 0.755], ["C", "2i", 0.3917, 0.5117, 0.2398], ["C", "2i", 0.433, 0.8548, 0.8984], ["C", "2i", 0.4466, 0.3298, 0.9266], ["H", "2i", 0.0635, 0.8935, 0.8279], ["H", "2i", 0.0513, 0.5012, 0.2644], ["H", "2i", 0.0895, 0.3191, 0.9161], ["H", "2i", 0.1926, 0.5556, 0.8242], ["H", "2i", 0.2325, 0.1005, 0.1441], ["H", "2i", 0.2793, 0.2928, 0.4316], ["H", "2i", 0.3065, 0.7313, 0.4714], ["H", "2i", 0.3317, 0.8719, 0.8549], ["H", "2i", 0.3281, 0.4087, 0.708], ["H", "2i", 0.3337, 0.6172, 0.6867], ["H", "2i", 0.4161, 0.9164, 0.2933], ["H", "2i", 0.4093, 0.9805, 0.9221], ["H", "2i", 0.4363, 0.1986, 0.1659], ["O", "2i", 0.0339, 0.6143, 0.6047], ["O", "2i", 0.2868, 0.1613, 0.6911], ["O", "2i", 0.3203, 0.2874, 0.9656], ["O", "2i", 0.3851, 0.9159, 0.571], ["O", "2i", 0.3834, 0.4226, 0.3421], ["N", "2i", 0.1057, 0.5697, 0.1887], ["N", "2i", 0.1392, 0.7418, 0.0104], ["N", "2i", 0.2007, 0.2267, 0.4852], ["N", "2i", 0.4221, 0.7333, 0.0107], ["N", "2i", 0.4624, 0.4434, 0.8183], ["S", "2i", 0.2534, 0.0829, 0.6084]], "relaxed_in": "r²SCAN+rVV10", "starting_structure": "a measured one from the Crystallography Open Database"}, "values": {"sites": {"C1": {"Vzz_1e21_V_per_m2": 3.27, "asymmetry": 0.36}, "C2": {"Vzz_1e21_V_per_m2": 3.46, "asymmetry": 0.66}, "C3": {"Vzz_1e21_V_per_m2": -2.82, "asymmetry": 0.43}, "C4": {"Vzz_1e21_V_per_m2": -2.32, "asymmetry": 0.16}, "C5": {"Vzz_1e21_V_per_m2": 2.11, "asymmetry": 0.53}, "C6": {"Vzz_1e21_V_per_m2": 3.48, "asymmetry": 0.1}, "C7": {"Vzz_1e21_V_per_m2": 3.43, "asymmetry": 0.16}, "C8": {"Vzz_1e21_V_per_m2": 2.08, "asymmetry": 0.17}, "C9": {"Vzz_1e21_V_per_m2": -1.86, "asymmetry": 0.28}, "C10": {"Vzz_1e21_V_per_m2": 3.37, "asymmetry": 0.09}, "C11": {"Vzz_1e21_V_per_m2": 3.98, "asymmetry": 0.13}, "C12": {"Vzz_1e21_V_per_m2": -2.51, "asymmetry": 0.98}, "C13": {"Vzz_1e21_V_per_m2": 3.82, "asymmetry": 0.09}, "C14": {"Vzz_1e21_V_per_m2": -1.69, "asymmetry": 0.95}, "H1": {"Vzz_1e21_V_per_m2": 2.63, "asymmetry": 0.07, "isotope": "2H", "quadrupole_coupling_size_MHz": 0.182, "highest_NQR_line_MHz": 0.14}, "H2": {"Vzz_1e21_V_per_m2": 2.69, "asymmetry": 0.16, "isotope": "2H", "quadrupole_coupling_size_MHz": 0.186, "highest_NQR_line_MHz": 0.147}, "H3": {"Vzz_1e21_V_per_m2": 2.66, "asymmetry": 0.1, "isotope": "2H", "quadrupole_coupling_size_MHz": 0.184, "highest_NQR_line_MHz": 0.142}, "H4": {"Vzz_1e21_V_per_m2": 2.8, "asymmetry": 0.07, "isotope": "2H", "quadrupole_coupling_size_MHz": 0.194, "highest_NQR_line_MHz": 0.149}, "H5": {"Vzz_1e21_V_per_m2": 2.71, "asymmetry": 0.06, "isotope": "2H", "quadrupole_coupling_size_MHz": 0.187, "highest_NQR_line_MHz": 0.143}, "H6": {"Vzz_1e21_V_per_m2": 2.52, "asymmetry": 0.19, "isotope": "2H", "quadrupole_coupling_size_MHz": 0.174, "highest_NQR_line_MHz": 0.139}, "H7": {"Vzz_1e21_V_per_m2": 2.86, "asymmetry": 0.05, "isotope": "2H", "quadrupole_coupling_size_MHz": 0.198, "highest_NQR_line_MHz": 0.151}, "H8": {"Vzz_1e21_V_per_m2": 2.84, "asymmetry": 0.08, "isotope": "2H", "quadrupole_coupling_size_MHz": 0.196, "highest_NQR_line_MHz": 0.151}, "H9": {"Vzz_1e21_V_per_m2": 2.7, "asymmetry": 0.08, "isotope": "2H", "quadrupole_coupling_size_MHz": 0.187, "highest_NQR_line_MHz": 0.144}, "H10": {"Vzz_1e21_V_per_m2": 2.77, "asymmetry": 0.07, "isotope": "2H", "quadrupole_coupling_size_MHz": 0.191, "highest_NQR_line_MHz": 0.147}, "H11": {"Vzz_1e21_V_per_m2": 2.77, "asymmetry": 0.05, "isotope": "2H", "quadrupole_coupling_size_MHz": 0.191, "highest_NQR_line_MHz": 0.146}, "H12": {"Vzz_1e21_V_per_m2": 2.66, "asymmetry": 0.08, "isotope": "2H", "quadrupole_coupling_size_MHz": 0.184, "highest_NQR_line_MHz": 0.142}, "H13": {"Vzz_1e21_V_per_m2": 2.78, "asymmetry": 0.08, "isotope": "2H", "quadrupole_coupling_size_MHz": 0.192, "highest_NQR_line_MHz": 0.148}, "O1": {"Vzz_1e21_V_per_m2": -14.3, "asymmetry": 0.27, "isotope": "17O", "quadrupole_coupling_size_MHz": 8.87, "highest_NQR_line_MHz": 2.62}, "O2": {"Vzz_1e21_V_per_m2": 12.1, "asymmetry": 0.15, "isotope": "17O", "quadrupole_coupling_size_MHz": 7.47, "highest_NQR_line_MHz": 2.23}, "O3": {"Vzz_1e21_V_per_m2": -13.7, "asymmetry": 0.51, "isotope": "17O", "quadrupole_coupling_size_MHz": 8.47, "highest_NQR_line_MHz": 2.43}, "O4": {"Vzz_1e21_V_per_m2": 11.9, "asymmetry": 0.13, "isotope": "17O", "quadrupole_coupling_size_MHz": 7.4, "highest_NQR_line_MHz": 2.21}, "O5": {"Vzz_1e21_V_per_m2": -13.6, "asymmetry": 0.54, "isotope": "17O", "quadrupole_coupling_size_MHz": 8.4, "highest_NQR_line_MHz": 2.39}, "N1": {"Vzz_1e21_V_per_m2": -4.43, "asymmetry": 0.7, "Vzz_axis": "at 90° to the line to its nearest atom, an H", "isotope": "14N", "quadrupole_coupling_size_MHz": 2.19, "highest_NQR_line_MHz": 2.02}, "N2": {"Vzz_1e21_V_per_m2": -7.43, "asymmetry": 0.35, "Vzz_axis": "at 50° to its shortest bond (to C)", "isotope": "14N", "quadrupole_coupling_size_MHz": 3.67, "highest_NQR_line_MHz": 3.08}, "N3": {"Vzz_1e21_V_per_m2": -7.85, "asymmetry": 0.49, "Vzz_axis": "at 85° to the line to its nearest atom, an H", "isotope": "14N", "quadrupole_coupling_size_MHz": 3.88, "highest_NQR_line_MHz": 3.38}, "N4": {"Vzz_1e21_V_per_m2": -8.13, "asymmetry": 0.04, "Vzz_axis": "at 88° to its shortest bond (to C)", "isotope": "14N", "quadrupole_coupling_size_MHz": 4.02, "highest_NQR_line_MHz": 3.05}, "N5": {"Vzz_1e21_V_per_m2": -7.45, "asymmetry": 0.15, "Vzz_axis": "at 89° to its shortest bond (to C)", "isotope": "14N", "quadrupole_coupling_size_MHz": 3.68, "highest_NQR_line_MHz": 2.89}, "S": {"Vzz_1e21_V_per_m2": 5.64, "asymmetry": 0.06, "isotope": "33S", "quadrupole_coupling_size_MHz": 9.47, "highest_NQR_line_MHz": 4.74}}}, "ground_state": {"method": "r²SCAN+rVV10", "program": "dft", "energy_above_hull_meV_per_atom": 210, "magnetic_order": "none"}, "notes_on_the_results": {"notes": ["By Löwdin's projections, N3's p orbital along the axis of Vzz holds 1.64 electrons, and the two across it 1.28 each on average; N4's p orbital along the axis of Vzz holds 1.55 electrons, and the two across it 1.19 each on average; N5's p orbital along the axis of Vzz holds 1.54 electrons, and the two across it 1.19 each on average. These counts move charge from anions to cations, so they compare only between sites with like neighbours, and to about 0.03 electron. In our tests such counts followed large changes of a gradient, but not always those of about 10%.", "Where the asymmetry is near 1, Vzz's sign and axis say little."]}, "run_times": {"this_property": ["r²SCAN+rVV10 single point with electric field gradients (76 atoms, 60 k-points): 61 s on 16 vCPUs (Intel Xeon).", "r²SCAN+rVV10 single point (76 atoms, 60 k-points): 45 s on 16 vCPUs (AMD EPYC).", "Together these used 28 vCPU-minutes."]}}